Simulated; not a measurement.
{"formula": "C13H15FO2", "space_group": "P-1", "property": "spin–orbit splittings at the band edges", "method": {"name": "r²SCAN with spin–orbit coupling", "program": "dft", "known_error": "In our tests on 11 semiconductors with no atom heavier than tellurium, r²SCAN's split-off energies were typically 5% under the measured ones (in Carrier and Wei, arXiv:cond-mat/0403409), while its gaps are usually too narrow, and its spin splittings have had only one test against measurement (Sakano et al., arXiv:1205.3005)."}, "notes": ["The bands, and so the gap, were made self-consistent with spin–orbit coupling, with no atom moved.", "The crystal has an inversion, which with time reversal keeps every level twofold, so no band's spins are split.", "The remaining notes are on the crystal's structure and ground state.", "In a crystal of molecules, the gap in r²SCAN+rVV10 was typically 35 to 45% narrower than by G₀W₀ in our tests."], "values": {"r²SCAN_gap_without_the_coupling_eV": 4.75, "r²SCAN_gap_with_the_coupling_eV": 4.75, "valence_top_at": "Γ", "conduction_bottom_at": "Γ", "valence_spin_splitting_meV": 0, "valence_spin_splitting_coefficient_α_eV_Å": 0, "conduction_spin_splitting_meV": 0, "conduction_spin_splitting_coefficient_α_eV_Å": 0}, "structure": {"cell": {"a": 7.396, "b": 7.805, "c": 9.976, "alpha": 108.73, "beta": 93.46, "gamma": 105.71}, "sites": [["C", "2i", 0.0122, 0.1795, 0.2627], ["C", "2i", -0.0044, 0.7127, 0.2134], ["C", "2i", 0.0291, 0.1955, 0.4186], ["C", "2i", 0.0807, 0.7549, 0.9899], ["C", "2i", 0.113, 0.2851, 0.0613], ["C", "2i", 0.126, 0.7508, 0.1257], ["C", "2i", 0.1568, 0.7477, 0.7504], ["C", "2i", 0.1772, 0.2875, 0.2092], ["C", "2i", 0.1955, 0.3259, 0.8386], ["C", "2i", 0.248, 0.325, 0.9744], ["C", "2i", 0.2385, 0.8021, 0.9061], ["C", "2i", 0.2846, 0.8227, 0.6553], ["C", "2i", 0.4989, 0.7488, 0.4983], ["H", "2i", 0.0306, 0.971, 0.8041], ["H", "2i", 0.0456, 0.7185, 0.3195], ["H", "2i", 0.0994, 0.1023, 0.4457], ["H", "2i", 0.1007, 0.3434, 0.4892], ["H", "2i", 0.1076, 0.5923, 0.7], ["H", "2i", 0.2323, 0.4355, 0.2834], ["H", "2i", 0.2964, 0.2288, 0.2058], ["H", "2i", 0.3026, 0.3545, 0.7723], ["H", "2i", 0.3142, 0.9553, 0.9512], ["H", "2i", 0.3424, 0.7297, 0.9186], ["H", "2i", 0.3972, 0.3548, 1.0143], ["H", "2i", 0.3999, 0.9548, 0.7134], ["H", "2i", 0.3946, 0.1174, 0.4347], ["H", "2i", 0.4298, 0.7722, 0.4085], ["H", "2i", 0.4325, 0.3607, 0.5421], ["O", "2i", 0.1659, 0.8656, 0.5602], ["O", "2i", 0.3635, 0.6828, 0.5803], ["F", "2i", 0.3131, 0.7892, 0.1755]], "relaxed_in": "r²SCAN+rVV10", "starting_structure": "a measured one from the Crystallography Open Database"}, "ground_state": {"method": "r²SCAN+rVV10", "program": "dft", "energy_above_hull_meV_per_atom": 184, "magnetic_order": "none"}, "notes_on_the_results": {"notes": ["Without the coupling, neither edge is a threefold level that lies clear of the other bands, so no split-off energy is given.", "The remaining notes are on the crystal's structure and ground state.", "Its volume ends 8% smaller than in the measured structure from which it began. The calculation leaves out thermal and zero-point expansion."]}, "run_times": {"this_property": ["r²SCAN single point, 2 runs (62 atoms): 8 s (18 k-points) and 19 s (80 k-points) on 16 vCPUs (AMD EPYC).", "r²SCAN single point with band energies, 2 runs (62 atoms, 18 k-points): 13 s (bands at 37 k-points) and 25 s (bands at 106 k-points) on 16 vCPUs (AMD EPYC).", "r²SCAN+SOC single point with band energies (62 atoms, 18 k-points, with a search for the band edges over many further k-points): 19 s on 16 vCPUs (AMD EPYC).", "Together these used 22 vCPU-minutes."]}}